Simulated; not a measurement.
{"formula": "Sr3Ca2Zn2", "space_group": "C2/m", "property": "Bader charges", "method": {"name": "r²SCAN, with Bader's analysis of the density", "program": "our DFT code", "known_error": "In our tests on over 100 crystals, our DFT code's and VASP's mean charges of an element differed by 0.01 e in the median, and by about 0.3 e at most, in perchlorates, where our DFT code's match a calculation with all the electrons."}, "notes": ["Sites are numbered by element in the order of the structure's list, and are given only where an element's atoms differ by 0.05 e or more.", "A Bader charge is not an oxidation state: in a salt it's usually smaller, and in an alloy it also counts how the atoms share the space.", "Our own script averages the atoms' charges, and gives any maximum of the density on a bond between two like atoms of a non-metal or metalloid to those atoms.", "Electrons between the atoms, as in an electride, count as an atom's unless the density has a maximum there."], "caution": "The crystal's structure or ground state is in some doubt; see the notes after the results.", "structure": {"cell": {"a": 14.231, "b": 4.182, "c": 9.804, "beta": 114.68}, "sites": [["Sr", "2a", 0, 0, 0], ["Sr", "4i", 0.1188, 0, 0.435], ["Ca", "4i", 0.3298, 0, 0.1733], ["Zn", "4i", 0.3181, 0, 0.7859]], "relaxed_in": "r²SCAN", "starting_structure": "a calculated one from the Alexandria database"}, "values": {"mean_charges_e": {"Sr": 1.03, "Ca": 0.93, "Zn": -2.47}, "charges_of_unlike_sites_e": {"Sr1": 1.09, "Sr2": 0.99}, "mean_basin_volumes_Å3": {"Sr": 29.7, "Ca": 27.1, "Zn": 61.0}}, "ground_state": {"method": "r²SCAN", "program": "our DFT code", "energy_above_hull_meV_per_atom": 43, "magnetic_order": "ferromagnetic", "kind_of_order_is_decided_in_this_method": false}, "notes_on_the_results": {"notes": ["The remaining notes are on the crystal's structure and ground state.", "The magnetic order is undecided, since a rougher run with opposed spins, which are slight within the atomic spheres, ended near or below parallel spins and wasn't followed up. DFT often gives a metal weak moments that the real one lacks, so this one's may not be real."]}, "run_times": {"this_property": ["Our DFT code, r²SCAN single point with Bader charges, 2 runs (7 atoms, 400 k-points, spin-polarised): 2.1 to 10 min each on 16 vCPUs (AMD EPYC)."]}}